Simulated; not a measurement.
{"material": "amorphous SiO₂/largely crystalline HfO₂ with an oxide layer of 75% Dy and 25% Sn", "family": "dipole layers between amorphous silica and largely crystalline hafnia", "design": {"dopant": "Dy", "codopant": "Sn", "share": 25}, "added_cations_1e14_per_cm2": {"Dy": 5.44, "Sn": 1.81}, "method": "Learned potentials made this structure. NEP89 quenched the two films, and PET-MAD relaxed them, and then, with every mass set to 25 u, melted the middle of the stack at 5000 K, held it at 3200 K for 4.5 ps, cooled it to 1400 K in 9 ps and then to 100 K, and relaxed it. r²SCAN in our DFT code at 500 eV (PAW, Γ point, dipole correction) then relaxed it for up to 12 steps, towards 0.12 eV/Å. Atoms tagged 0 stayed where the potentials put them, and those tagged 2 moved as one body. The undoped stacks' and crystalline oxides' values were calculated beforehand in our DFT code, with the same PAW files. A threshold shift is the vacuum step of a blank, which is the same stack with a layer of HfO₂, less this stack's. The learned potential is poor for open 4f shells, so it melted Y in place of Dy, and only the DFT relaxation tells the two apart. There Dy is trivalent, with its 4f electrons held in the core, so their levels are left out of the gap.", "check_against_measurements": "This method missed its check: for six elements, differences between mean shifts were 0.32 V off, where 0.25 was allowed and predicting no change gives 0.44. That supports a large change's direction, and not its size. The other quantities are unchecked. Measured with Dy alone, in other stacks: about −0.25 V from a 1 nm cap, of which an unknown share reached the interface (Van Elshocht et al., Journal of Vacuum Science and Technology B 27, 209, 2009). No measured shift was compared for Sn.", "limits": "There is no silicon channel, gate metal or fixed charge, and the layer was put at the interface by hand. The potentials have no explicit long-range electrostatics. PET-MAD's energies favour large dipoles more than r²SCAN's do, so it probably exaggerates differences between layers. The slab's free faces can set its gap. The melt's height is fixed by an assumed volume for each oxide, which the added thickness mostly repeats.", "note": "This is one small glass. Its step scatters from glass to glass by 0.6 to 1.2 V, depending on the layer, so only the mean of many is a prediction. A state's shares are as our DFT code divides it among the atoms, and another division would give other shares.", "caution": "Some of these results are doubtful; see the notes after them.", "zero_of_the_shifts": "The blank only adds HfO₂ to HfO₂, which should shift nothing, yet its vacuum step lies 0.26 ± 0.05 V from that of the stack with no layer, for an unknown cause. So the zero of these shifts is unsure by about that much, and those from the blank were mostly more negative than the measured ones. This layer's mean shift is negative from the blank and positive from the stack with no layer, so the calculation doesn't show which way it moves a threshold.", "threshold_shift_of_all_cells_V": {"mean": -0.245, "standard_error": 0.073, "cells": 123, "mean_from_the_stack_with_no_layer": 0.01}, "r2SCAN": {"vacuum_step_hafnia_less_silica_eV": -0.701, "slab_gap_eV": 3.65, "highest_filled_state_shares": {"O": 0.95, "Si": 0.0, "Hf": 0.04, "Dy": 0.01, "Sn": 0.0}, "lowest_empty_state_shares": {"O": 0.57, "Si": 0.02, "Hf": 0.13, "Dy": 0.06, "Sn": 0.21}, "threshold_shift_V": -0.297, "largest_force_left_eV_per_angstrom": 0.073, "dopants": {"Dy": {"effective_coordination_number": 5.56, "oxygen_bond_angstrom": 2.267, "share_of_its_oxygens_on_Si": 0.38, "share_of_its_oxygens_on_Hf": 0.65}, "Sn": {"effective_coordination_number": 5.4, "oxygen_bond_angstrom": 2.055, "share_of_its_oxygens_on_Si": 0.09, "share_of_its_oxygens_on_Hf": 0.82}}, "Si_O_Si_bridges": 43, "oxygens_on_one_Si": 10, "O_O_bonds": 0}, "structure_from_the_learned_potentials": {"cell_angstrom": [10.5, 10.5, 29.0], "elements": "O O Si Si Si Si O Si O O O Si O O O O O O O O Si Si Si Si O O O O O O O Si O O O O O O Si O Si O O O Si Si Si Si O O Si Si Si O O O Si O O O O O O Si Si Si O O O O O O Hf O O O Hf O Hf O O Hf Hf O Hf O O O O Hf O Hf Hf O O O O O O O O O O O O O O O O Hf O O Hf Hf O Hf O O O O Hf Hf Hf O Hf Hf Hf Hf O O O O O O Hf O O O O Hf Hf O O Hf O O O O Dy O O O Dy O Dy O O Dy O O Sn Sn Dy Dy O", "tags": "010000111110011101010010010000100010011011011011111011111011000100110000112111222221222122211122112221212111111212222112121212211211222112112121111111111111111111111", "positions_angstrom": [[1.488, 1.186, 6.858], [3.396, 1.254, 9.932], [5.208, 3.607, 6.202], [2.001, 6.512, 8.423], [0.108, 1.765, 7.553], [2.524, 10.424, 6.632], [0.824, 1.217, 11.432], [8.344, 0.367, 15.168], [2.458, 3.364, 10.928], [3.076, 1.248, 12.548], [4.628, 3.795, 12.376], [10.142, 4.735, 7.852], [2.964, 9.984, 8.151], [9.002, 7.502, 9.838], [4.736, 9.497, 9.937], [7.947, 9.452, 14.456], [0.076, 7.246, 5.059], [9.86, 8.234, 13.062], [6.92, 10.474, 6.071], [5.579, 10.193, 12.381], [5.449, 0.636, 6.405], [6.545, 5.991, 6.344], [3.664, 4.416, 11.268], [3.738, 6.014, 6.067], [5.057, 3.62, 7.819], [6.718, 3.784, 9.802], [7.717, 6.801, 5.588], [5.443, 2.107, 5.725], [2.614, 6.814, 5.234], [1.752, 9.341, 5.7], [2.432, 7.223, 9.818], [5.653, 4.68, 8.882], [9.348, 0.839, 7.043], [1.266, 7.563, 7.427], [7.015, 8.722, 10.766], [9.539, 5.99, 7.032], [3.376, 6.123, 7.652], [4.511, 7.78, 11.682], [9.262, 5.995, 10.455], [9.103, 8.836, 6.174], [5.499, 9.066, 11.281], [0.183, 1.682, 9.133], [10.342, 3.314, 7.072], [8.858, 2.434, 10.853], [7.708, 3.631, 11.109], [9.23, 7.217, 5.988], [2.443, 1.76, 11.158], [8.662, 8.013, 14.172], [4.475, 5.02, 9.955], [9.32, 4.843, 9.267], [9.915, 1.261, 10.492], [4.172, 0.146, 9.03], [2.987, 7.242, 11.357], [8.166, 5.21, 11.381], [0.053, 6.204, 11.429], [1.839, 7.974, 12.294], [0.501, 7.074, 12.742], [7.96, 9.428, 8.268], [9.716, 0.958, 14.482], [9.23, 10.268, 10.408], [6.523, 4.466, 5.776], [3.907, 4.44, 5.639], [3.986, 0.092, 5.885], [8.302, 8.997, 9.815], [1.427, 7.761, 5.81], [8.323, 10.082, 6.841], [7.043, 3.219, 12.515], [2.958, 5.725, 11.895], [5.176, 6.732, 5.877], [1.083, 5.178, 8.463], [6.45, 5.825, 7.994], [5.37, 0.556, 8.024], [7.087, 1.982, 19.821], [3.876, 3.242, 17.193], [7.501, 4.327, 22.119], [0.32, 8.323, 17.899], [4.095, 6.957, 19.84], [9.442, 5.663, 20.283], [7.502, 8.108, 23.498], [0.506, 6.861, 21.917], [4.001, 4.333, 22.129], [5.752, 5.444, 22.402], [3.999, 8.111, 23.504], [9.234, 0.476, 20.08], [5.752, 0.2, 22.411], [0.501, 4.332, 22.128], [9.251, 1.562, 23.891], [5.441, 2.974, 19.807], [2.25, 1.567, 23.898], [4.001, 2.863, 23.522], [5.751, 1.564, 23.888], [0.621, 7.194, 19.794], [3.817, 6.635, 16.274], [2.17, 0.519, 20.392], [2.251, 9.259, 23.935], [2.251, 4.012, 23.941], [3.898, 5.843, 18.13], [0.643, 0.365, 18.284], [9.248, 4.007, 23.94], [0.504, 9.586, 22.118], [3.994, 1.614, 21.935], [8.899, 0.259, 16.743], [2.25, 6.817, 23.882], [2.407, 2.936, 19.776], [7.5, 1.609, 21.933], [2.088, 7.7, 16.112], [0.692, 6.218, 14.085], [6.576, 1.402, 17.888], [5.628, 6.863, 15.562], [7.408, 7.123, 19.818], [7.616, 8.549, 18.079], [3.989, 6.862, 21.918], [9.41, 4.63, 18.54], [0.503, 8.109, 23.503], [5.753, 9.255, 23.93], [2.251, 0.205, 22.416], [7.501, 9.582, 22.112], [2.398, 8.191, 19.457], [1.664, 10.45, 15.862], [4.0, 9.586, 22.118], [2.249, 9.351, 17.517], [0.501, 2.862, 23.523], [3.929, 1.581, 19.802], [9.252, 6.812, 23.87], [0.617, 1.689, 19.805], [9.251, 5.443, 22.402], [2.251, 5.449, 22.407], [2.36, 4.454, 18.452], [5.735, 0.394, 20.246], [5.754, 4.009, 23.941], [0.692, 5.798, 18.31], [4.546, 2.231, 14.901], [5.749, 6.815, 23.869], [0.503, 1.614, 21.936], [7.501, 2.86, 23.519], [9.308, 8.181, 20.018], [0.551, 3.138, 18.155], [9.25, 9.252, 23.928], [8.77, 2.969, 19.371], [0.463, 6.435, 16.096], [9.253, 0.199, 22.411], [5.764, 5.823, 20.362], [7.5, 6.856, 21.914], [5.848, 2.582, 16.4], [7.008, 1.319, 15.091], [2.314, 5.656, 20.247], [7.667, 6.777, 13.892], [5.652, 8.222, 19.731], [1.339, 0.504, 13.78], [4.138, 8.467, 17.271], [3.678, 0.349, 18.216], [3.957, 5.187, 14.687], [0.265, 1.605, 16.484], [7.656, 5.727, 18.397], [5.459, 1.709, 13.022], [9.337, 7.625, 15.62], [1.5, 2.47, 14.792], [7.564, 6.348, 16.339], [6.622, 4.242, 15.702], [9.453, 5.06, 16.528], [9.338, 9.593, 18.487], [3.036, 3.557, 15.313], [5.66, 9.745, 18.188], [5.976, 5.226, 13.773], [2.02, 4.986, 16.384]]}, "structure_after_r2SCAN": {"cell_angstrom": [10.5, 10.5, 29.0], "elements": "O O Si Si Si Si O Si O O O Si O O O O O O O O Si Si Si Si O O O O O O O Si O O O O O O Si O Si O O O Si Si Si Si O O Si Si Si O O O Si O O O O O O Si Si Si O O O O O O Hf O O O Hf O Hf O O Hf Hf O Hf O O O O Hf O Hf Hf O O O O O O O O O O O O O O O O Hf O O Hf Hf O Hf O O O O Hf Hf Hf O Hf Hf Hf Hf O O O O O O Hf O O O O Hf Hf O O Hf O O O O Dy O O O Dy O Dy O O Dy O O Sn Sn Dy Dy O", "tags": "010000111110011101010010010000100010011011011011111011111011000100110000112111222221222122211122112221212111111212222112121212211211222112112121111111111111111111111", "positions_angstrom": [[1.488, 1.186, 6.858], [3.404, 1.285, 9.891], [5.208, 3.607, 6.202], [2.001, 6.512, 8.423], [0.108, 1.765, 7.553], [2.524, 10.424, 6.632], [0.818, 1.202, 11.382], [8.258, 0.329, 14.922], [2.413, 3.366, 10.89], [3.067, 1.204, 12.481], [4.608, 3.742, 12.293], [10.142, 4.735, 7.852], [2.964, 9.984, 8.151], [8.99, 7.493, 9.802], [4.73, 9.499, 9.937], [7.838, 9.442, 14.177], [0.076, 7.246, 5.059], [9.789, 8.217, 12.833], [6.92, 10.474, 6.071], [5.568, 10.158, 12.375], [5.449, 0.636, 6.405], [6.545, 5.991, 6.344], [3.636, 4.404, 11.226], [3.738, 6.014, 6.067], [5.057, 3.62, 7.819], [6.718, 3.788, 9.795], [7.717, 6.801, 5.588], [5.443, 2.107, 5.725], [2.614, 6.814, 5.234], [1.752, 9.341, 5.7], [2.441, 7.238, 9.798], [5.653, 4.68, 8.882], [9.348, 0.839, 7.043], [1.266, 7.563, 7.427], [7.008, 8.702, 10.744], [9.539, 5.99, 7.032], [3.376, 6.123, 7.652], [4.512, 7.757, 11.656], [9.26, 5.986, 10.413], [9.103, 8.836, 6.174], [5.496, 9.043, 11.272], [0.159, 1.687, 9.126], [10.342, 3.314, 7.072], [8.839, 2.425, 10.839], [7.71, 3.638, 11.101], [9.23, 7.217, 5.988], [2.432, 1.762, 11.116], [8.591, 8.017, 13.946], [4.459, 5.026, 9.929], [9.298, 4.827, 9.238], [9.897, 1.254, 10.481], [4.172, 0.146, 9.03], [2.991, 7.235, 11.336], [8.185, 5.209, 11.36], [0.098, 6.177, 11.317], [1.83, 7.994, 12.237], [0.477, 7.085, 12.624], [7.96, 9.428, 8.268], [9.658, 0.881, 14.259], [9.217, 10.261, 10.399], [6.523, 4.466, 5.776], [3.907, 4.44, 5.639], [3.986, 0.092, 5.885], [8.298, 8.988, 9.809], [1.427, 7.761, 5.81], [8.323, 10.082, 6.841], [7.033, 3.241, 12.5], [2.942, 5.716, 11.864], [5.176, 6.732, 5.877], [1.083, 5.178, 8.463], [6.45, 5.825, 7.994], [5.37, 0.556, 8.024], [7.025, 1.873, 19.563], [3.7, 3.129, 17.053], [7.362, 4.25, 21.85], [0.203, 8.182, 17.594], [4.0, 6.96, 19.536], [9.274, 5.592, 20.017], [7.363, 8.031, 23.229], [0.368, 6.784, 21.647], [3.863, 4.256, 21.859], [5.613, 5.367, 22.133], [3.861, 8.034, 23.234], [9.033, 0.389, 19.777], [5.613, 0.123, 22.141], [0.363, 4.255, 21.859], [9.112, 1.485, 23.621], [5.364, 2.875, 19.419], [2.112, 1.49, 23.629], [3.862, 2.786, 23.253], [5.613, 1.487, 23.619], [0.493, 7.105, 19.572], [3.737, 6.52, 16.107], [2.05, 0.441, 20.115], [2.113, 9.182, 23.666], [2.113, 3.935, 23.672], [3.806, 5.689, 17.944], [0.515, 0.219, 18.07], [9.109, 3.93, 23.671], [0.366, 9.509, 21.849], [3.855, 1.537, 21.666], [8.817, 0.152, 16.488], [2.111, 6.74, 23.612], [2.256, 2.853, 19.556], [7.361, 1.532, 21.664], [2.106, 7.687, 15.927], [0.644, 6.256, 13.97], [6.566, 1.248, 17.646], [5.523, 6.849, 15.384], [7.293, 6.984, 19.581], [7.51, 8.375, 17.749], [3.851, 6.785, 21.648], [9.275, 4.564, 18.267], [0.365, 8.032, 23.234], [5.615, 9.178, 23.661], [2.113, 0.128, 22.146], [7.363, 9.505, 21.842], [2.203, 8.154, 19.292], [1.61, 10.364, 15.698], [3.861, 9.51, 21.849], [2.181, 9.258, 17.372], [0.363, 2.785, 23.253], [3.817, 1.535, 19.529], [9.114, 6.735, 23.601], [0.49, 1.608, 19.551], [9.113, 5.366, 22.133], [2.112, 5.372, 22.138], [2.234, 4.38, 18.25], [5.593, 0.332, 19.992], [5.616, 3.932, 23.672], [0.565, 5.703, 18.099], [4.461, 2.158, 14.807], [5.611, 6.738, 23.599], [0.364, 1.537, 21.666], [7.363, 2.783, 23.249], [9.188, 8.115, 19.729], [0.416, 3.037, 17.889], [9.112, 9.176, 23.659], [8.678, 2.908, 19.161], [0.372, 6.503, 15.978], [9.114, 0.122, 22.142], [5.614, 5.752, 20.084], [7.361, 6.779, 21.645], [5.727, 2.541, 16.315], [6.944, 1.308, 14.887], [2.188, 5.606, 20.001], [7.596, 6.771, 13.739], [5.628, 8.178, 19.605], [1.319, 0.391, 13.627], [4.051, 8.214, 17.421], [3.61, 0.258, 17.954], [3.928, 5.069, 14.568], [0.186, 1.491, 16.256], [7.504, 5.6, 18.149], [5.46, 1.684, 12.972], [9.292, 7.714, 15.394], [1.422, 2.375, 14.606], [7.494, 6.503, 16.186], [6.519, 4.177, 15.625], [9.34, 5.163, 16.304], [9.221, 9.487, 18.196], [2.928, 3.478, 15.151], [5.596, 9.649, 18.028], [5.971, 5.149, 13.702], [1.935, 4.965, 16.179]]}, "notes_on_the_results": {"known_limit": "Where our DFT code holds a lanthanide's 4f shell in the core, it uses pslibrary's PAW files with an added f projector. That projector was set by agreement with VASP, so a repeat in VASP isn't wholly independent. "}, "run_times": ["melt and quench of 2 cells with the learned potential PET-MAD, 64 runs (165 atoms): 2,145 to 5,283 s each on 4 vCPUs (AMD EPYC, Intel Xeon).", "r²SCAN relaxation in our DFT code, 126 runs (165 atoms): 118 to 1,327 s each on 16 vCPUs (AMD EPYC, Intel Xeon).", "HSE06 single point in our DFT code, 4 runs (165 atoms): 868 to 1,175 s each on 16 vCPUs (AMD EPYC, Intel Xeon)."]}